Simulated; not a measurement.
{"formula": "Sb4O5Br2", "space_group": "P2_1/c", "property": "dielectric response", "method": {"name": "r²SCAN perturbation theory, at 0 K", "program": "dft", "known_error": "In our tests against measurements, in r²SCAN, electronic permittivities of main-group and closed-shell compounds were typically 4% too high (65 crystals), and static ones from 20 to 40 were 16% off (20, mostly measured at room temperature)."}, "notes": ["The indices and the reflectance, at normal incidence, hold well below the gap and above the vibrations, and the polarisability is by Clausius and Mossotti's relation. A single permittivity is a mean over directions, and the single index and the reflectance follow from the mean electronic permittivity. The principal indices are listed lowest first, and the birefringence is their spread.", "Tensors have x along a and y in the plane of a and b, and a Born tensor is that of the atom at its site's listed position, with a row for each direction of the field. An element's sites are numbered in the structure's order.", "The listed frequencies are harmonic, at Γ and transverse, with each degenerate set given once. Stability away from Γ wasn't calculated.", "The values leave out spin–orbit coupling.", "The remaining notes are on the crystal's structure and ground state.", "The gap in r²SCAN is typically 20 to 30% too narrow, by our tests.", "With spin–orbit coupling a gap in r²SCAN is usually too narrow, so it needn't be nearer the real one than the gap without."], "structure": {"cell": {"a": 6.728, "b": 5.199, "c": 13.48, "beta": 98.48}, "sites": [["Sb", "4e", 0.171, 0.2236, 0.5551], ["Sb", "4e", 0.1942, 0.6103, 0.7993], ["O", "2a", 0, 0, 0], ["O", "4e", 0.0677, 0.0064, 0.4187], ["O", "4e", 0.067, 0.1643, 0.2093], ["Br", "4e", 0.484, 0.2089, 0.8824]], "relaxed_in": "r²SCAN", "starting_structure": "a measured one from the Crystallography Open Database"}, "values": {"static_permittivity": 26.5, "electronic_permittivity": 4.96, "ionic_permittivity": 21.5, "refractive_index": 2.23, "principal_refractive_indices": [2.162, 2.239, 2.28], "birefringence": 0.118, "reflectance_below_the_gap": 0.145, "electronic_polarisability_Å3_per_formula_unit": 31.7, "static_permittivity_tensor": [[34.1, 0, -11.5], [0, 15.8, 0], [-11.5, 0, 29.6]], "electronic_permittivity_tensor": [[4.95, 0, -0.13], [0, 5.2, 0], [-0.13, 0, 4.73]], "born_charges_e": [{"site": "Sb1", "mean": 4.27, "tensor": [[4.03, 0.04, -0.36], [0.31, 4.27, 0.17], [-0.54, 0.3, 4.51]]}, {"site": "Sb2", "mean": 4.0, "tensor": [[4.35, -0.65, -0.08], [-1.11, 4.06, 0.42], [0.12, 0.07, 3.6]]}, {"site": "O1", "mean": -2.4, "tensor": [[-2.07, -1.15, -0.69], [-2.01, -3.53, -1.39], [-0.82, -0.94, -1.6]]}, {"site": "O2", "mean": -2.62, "tensor": [[-2.59, -0.51, 0.69], [-1.35, -1.95, -0.77], [1.03, -0.89, -3.32]]}, {"site": "O3", "mean": -2.63, "tensor": [[-2.65, 0.96, 0.05], [1.82, -2.59, 0.93], [-0.24, 1.54, -2.67]]}, {"site": "Br", "mean": -1.82, "tensor": [[-2.12, 0.71, 0.04], [0.52, -2.03, 0.13], [0.05, 0.22, -1.32]]}], "infrared_active_frequencies_cm-1": [23, 31, 38, 42, 59, 61, 77, 84, 86, 91, 94, 95, 105, 128, 163, 168, 168, 190, 226, 252, 271, 292, 312, 339, 363, 455, 476, 493, 571, 585, 674, 823, 830], "permittivity_that_each_adds": [0.01, 5.26, 2.51, 0.22, 0.07, 4.28, 0.09, 1.09, 0.35, 1.59, 0.04, 0.18, 0.58, 0.29, 0.42, 0.05, 1.59, 0.27, 0.01, 0.12, 0.2, 0.1, 0.01, 0.0, 0.2, 0.81, 0.36, 0.52, 0.06, 0.01, 0.14, 0.06, 0.09], "other_optical_frequencies_cm-1": [28, 49, 62, 63, 63, 70, 80, 90, 105, 105, 124, 124, 172, 173, 190, 203, 209, 246, 252, 258, 262, 289, 350, 366, 458, 476, 577, 651, 659, 691], "highest_polar_longitudinal_frequency_cm-1": 857}, "ground_state": {"method": "r²SCAN", "program": "dft", "energy_above_hull_meV_per_atom": 0, "magnetic_order": "none"}, "notes_on_the_results": {"notes": ["Light that passes straight through the layers has indices of 2.185 and 2.280, which differ by 0.095.", "For a field straight across the layers the static permittivity is 30.6. Of the 21.5 that the ions add to the mean permittivity, 5.26 comes from the vibration at 31 cm⁻¹ (kinetic energy 45% Sb, 45% O and 10% Br), 4.28 from that at 61 cm⁻¹ (67% Br and 31% Sb) and 2.51 from that at 38 cm⁻¹ (56% Br, 23% Sb and 21% O). The polar vibrations' mean frequency, weighted by what each adds and taken over inverse squares, is 49 cm⁻¹.", "The lowest optical vibration's kinetic energy is 44% Br, 42% O and 15% Sb, and the highest one's 95% O.", "The structure's symmetry forbids piezoelectricity."]}, "run_times": {"this_property": ["r²SCAN DFPT Γ-point phonons, permittivity and Born charges with their ground state (22 atoms, 24 k-points, further k-points of its own for the field's response): 59 s on 16 vCPUs (Intel Xeon).", "r²SCAN DFPT Γ-point phonons with their ground state (22 atoms, 105 k-points): 2.8 min on 16 vCPUs (Intel Xeon).", "Together these used 61 vCPU-minutes."]}}